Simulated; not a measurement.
{"material": "amorphous SiO₂/largely crystalline HfO₂ with an oxide layer of 50% Eu and 50% La", "family": "dipole layers between amorphous silica and largely crystalline hafnia", "design": {"dopant": "La", "codopant": "Eu", "share": 50}, "added_cations_1e14_per_cm2": {"Eu": 3.63, "La": 3.63}, "method": "Learned potentials made this structure. NEP89 quenched the two films, and PET-MAD relaxed them, and then, with every mass set to 25 u, melted the middle of the stack at 5000 K, held it at 3200 K for 4.5 ps, cooled it to 1400 K in 9 ps and then to 100 K, and relaxed it. r²SCAN in VASP at 420 eV (PAW, Γ point, dipole correction) then relaxed it for up to 12 steps, towards 0.12 eV/Å. Atoms tagged 0 stayed where the potentials put them, and those tagged 2 moved as one body. A threshold shift is the vacuum step of a blank, which is the same stack with a layer of HfO₂, less this stack's. The learned potential is poor for open 4f shells, so it melted Y in place of Eu, and only the DFT relaxation tells the two apart. There Eu is trivalent, with its 4f electrons held in the core, so their levels are left out of the gap. Our DFT code has no PAW file of Eu, Gd or Yb with 4f in the core, so VASP calculated these cells. The undoped ones are our DFT code's.", "check_against_measurements": "This method missed its check: for six elements, differences between mean shifts were 0.32 V off, where 0.25 was allowed and predicting no change gives 0.44. That supports a large change's direction, and not its size. The other quantities are unchecked. No measured shift was compared for Eu.", "limits": "There is no silicon channel, gate metal or fixed charge, and the layer was put at the interface by hand. The potentials have no explicit long-range electrostatics. PET-MAD's energies favour large dipoles more than r²SCAN's do, so it probably exaggerates differences between layers. The slab's free faces can set its gap. The melt's height is fixed by an assumed volume for each oxide, which the added thickness mostly repeats.", "note": "This is one small glass. Its step scatters from glass to glass by 0.6 to 1.2 V, depending on the layer, so only the mean of many is a prediction. A state's shares are of its weight inside VASP's PAW spheres, and another division would give other shares.", "zero_of_the_shifts": "The blank only adds HfO₂ to HfO₂, which should shift nothing, yet its vacuum step lies 0.26 ± 0.05 V from that of the stack with no layer, for an unknown cause. So the zero of these shifts is unsure by about that much, and those from the blank were mostly more negative than the measured ones.", "threshold_shift_of_all_cells_V": {"mean": -0.536, "standard_error": 0.068, "cells": 127, "mean_from_the_stack_with_no_layer": -0.275}, "r2SCAN": {"vacuum_step_hafnia_less_silica_eV": -0.642, "slab_gap_eV": 4.161, "highest_filled_state_shares": {"Si": 0.0, "O": 0.95, "Hf": 0.05, "La": 0.0, "Eu": 0.0}, "lowest_empty_state_shares": {"Si": 0.01, "O": 0.19, "Hf": 0.37, "La": 0.1, "Eu": 0.33}, "threshold_shift_V": -1.379, "largest_force_left_eV_per_angstrom": 0.309, "dopants": {"Eu": {"effective_coordination_number": 5.63, "oxygen_bond_angstrom": 2.323, "share_of_its_oxygens_on_Si": 0.55, "share_of_its_oxygens_on_Hf": 0.6}, "La": {"effective_coordination_number": 5.31, "oxygen_bond_angstrom": 2.44, "share_of_its_oxygens_on_Si": 0.48, "share_of_its_oxygens_on_Hf": 0.62}}, "Si_O_Si_bridges": 40, "oxygens_on_one_Si": 16, "O_O_bonds": 0}, "structure_from_the_learned_potentials": {"cell_angstrom": [10.5, 10.5, 29.0], "elements": "Si O O Si O O Si O O O O O O O O O O O Si Si O Si O O O O Si Si O O Si O O Si Si O Si O Si Si O O O O Si Si O O O O O O O Si Si O O O Si Si Si O O Si O O O Si O O O Si O Hf Hf O Hf O O O Hf O O Hf O O O O O O Hf Hf Hf O O O O Hf O Hf Hf O O Hf Hf O O Hf O Hf Hf O Hf O Hf O Hf O O O O O Hf O O Hf O O O Hf O O O O O O O O O O O Hf O Hf La O O O La O Eu La La O Eu O O Eu O O O Eu O O", "tags": "11011001011100100110111101100100010001010000011110010010001101101000101011122212211221222112121122221112122112222112111122112212112121122122111211111111111111111111", "positions_angstrom": [[4.327, 9.453, 15.804], [3.217, 6.516, 9.661], [6.627, 9.704, 5.185], [8.694, 3.536, 11.052], [6.725, 7.177, 12.236], [6.718, 4.893, 7.379], [4.509, 2.993, 8.092], [5.853, 2.982, 9.001], [7.6, 8.615, 7.477], [2.18, 0.037, 11.915], [4.483, 8.193, 11.59], [3.016, 3.33, 13.487], [5.556, 5.339, 5.042], [1.045, 4.351, 5.702], [3.757, 10.196, 9.785], [8.348, 3.036, 8.042], [1.243, 9.675, 5.316], [7.808, 4.502, 9.984], [1.795, 6.119, 10.429], [0.204, 8.68, 6.092], [5.882, 9.929, 15.661], [6.223, 6.427, 13.599], [4.258, 1.451, 11.774], [0.719, 7.094, 9.702], [4.457, 6.346, 7.161], [4.648, 5.983, 13.606], [9.981, 8.358, 13.881], [7.862, 9.688, 6.262], [9.864, 2.401, 6.005], [1.419, 4.574, 10.158], [4.021, 10.445, 8.202], [7.293, 3.114, 5.594], [2.915, 6.08, 5.068], [0.978, 3.108, 9.684], [3.371, 5.82, 8.224], [4.822, 3.277, 6.512], [7.117, 3.914, 8.622], [9.997, 2.86, 10.302], [1.555, 5.878, 5.958], [5.911, 7.912, 10.997], [3.652, 4.265, 8.641], [3.831, 10.454, 5.081], [1.917, 5.953, 7.539], [3.85, 1.557, 8.291], [6.113, 4.17, 6.04], [3.118, 0.856, 10.79], [6.321, 7.174, 9.537], [6.807, 9.275, 10.387], [3.491, 10.43, 16.771], [1.891, 1.73, 5.934], [5.171, 9.845, 7.22], [2.045, 1.947, 10.195], [8.015, 0.734, 6.75], [0.844, 2.901, 6.439], [0.607, 10.046, 11.742], [9.223, 9.119, 5.584], [2.683, 10.059, 7.366], [0.941, 3.118, 8.052], [0.012, 8.432, 9.226], [7.426, 8.32, 9.082], [2.395, 0.167, 5.879], [9.969, 6.725, 13.998], [10.057, 0.579, 12.307], [8.362, 2.306, 6.571], [0.423, 9.684, 10.176], [4.749, 7.971, 5.162], [0.517, 7.113, 5.701], [4.431, 6.442, 5.547], [8.949, 8.113, 9.526], [0.293, 8.938, 7.699], [9.2, 4.304, 12.389], [5.069, 9.499, 5.621], [0.083, 8.881, 17.87], [6.182, 1.895, 19.767], [6.782, 1.562, 15.906], [3.776, 9.135, 22.139], [4.894, 7.386, 22.428], [6.259, 0.384, 23.9], [1.915, 1.907, 15.57], [3.775, 5.64, 22.139], [4.891, 0.385, 22.425], [0.031, 4.113, 15.246], [6.95, 1.624, 13.903], [7.557, 9.129, 23.529], [3.776, 2.137, 22.137], [10.391, 7.3, 20.347], [9.027, 5.632, 22.14], [6.303, 2.129, 21.942], [8.701, 0.379, 23.95], [5.111, 6.081, 18.137], [9.022, 4.978, 14.283], [2.309, 9.134, 23.532], [1.065, 5.455, 19.832], [3.452, 3.887, 23.952], [8.862, 5.99, 16.233], [5.475, 3.845, 20.272], [8.701, 3.878, 23.949], [4.891, 3.888, 22.425], [8.706, 7.381, 23.956], [7.554, 2.129, 23.526], [4.273, 7.839, 18.586], [5.828, 9.052, 18.227], [4.064, 7.953, 16.476], [2.306, 2.136, 23.528], [2.031, 3.969, 15.033], [1.01, 3.886, 23.901], [9.028, 9.129, 22.139], [0.784, 8.901, 19.715], [4.742, 1.893, 15.178], [10.145, 7.381, 22.431], [10.141, 3.881, 22.426], [1.057, 9.124, 21.948], [7.556, 5.63, 23.529], [0.229, 0.349, 20.171], [6.8, 9.217, 19.947], [3.458, 7.388, 23.958], [0.91, 2.33, 19.705], [7.587, 7.415, 19.59], [5.584, 1.945, 17.766], [7.635, 0.513, 19.656], [6.305, 9.127, 21.944], [6.264, 7.381, 23.902], [3.614, 1.95, 17.067], [2.231, 3.913, 19.68], [6.26, 3.884, 23.9], [2.306, 5.636, 23.531], [2.354, 7.677, 19.214], [1.053, 2.129, 21.944], [7.722, 4.509, 18.798], [9.094, 4.224, 17.45], [6.304, 5.631, 21.943], [0.148, 8.868, 15.275], [1.054, 5.63, 21.946], [10.258, 3.997, 20.333], [10.126, 2.54, 18.063], [3.452, 0.387, 23.95], [9.026, 2.128, 22.136], [2.315, 6.069, 15.229], [1.015, 7.38, 23.907], [1.01, 0.386, 23.901], [0.295, 5.454, 17.984], [6.435, 5.678, 19.755], [5.106, 7.458, 20.35], [10.142, 0.38, 22.426], [5.599, 3.15, 12.846], [0.565, 8.698, 12.677], [8.504, 8.973, 13.795], [5.093, 0.363, 20.316], [7.825, 0.237, 12.32], [6.354, 7.137, 15.04], [3.084, 7.547, 13.147], [0.168, 0.564, 16.814], [7.643, 8.593, 16.352], [1.902, 6.345, 11.979], [0.453, 6.911, 16.361], [2.124, 1.489, 18.341], [7.917, 3.29, 16.038], [4.496, 5.851, 15.98], [3.439, 3.95, 16.491], [8.319, 0.337, 16.379], [6.991, 4.99, 13.739], [3.106, 1.12, 13.881], [3.593, 9.434, 14.342], [7.568, 2.425, 11.454]]}, "structure_after_r2SCAN": {"cell_angstrom": [10.5, 10.5, 29.0], "elements": "Si O O Si O O Si O O O O O O O O O O O Si Si O Si O O O O Si Si O O Si O O Si Si O Si O Si Si O O O O Si Si O O O O O O O Si Si O O O Si Si Si O O Si O O O Si O O O Si O Hf Hf O Hf O O O Hf O O Hf O O O O O O Hf Hf Hf O O O O Hf O Hf Hf O O Hf Hf O O Hf O Hf Hf O Hf O Hf O Hf O O O O O Hf O O Hf O O O Hf O O O O O O O O O O O Hf O Hf La O O O La O Eu La La O Eu O O Eu O O O Eu O O", "tags": "11011001011100100110111101100100010001010000011110010010001101101000101011122212211221222112121122221112122112222112111122112212112121122122111211111111111111111111", "positions_angstrom": [[4.368, 9.473, 15.662], [3.173, 6.532, 9.649], [6.627, 9.704, 5.185], [8.734, 3.666, 11.02], [6.79, 7.236, 12.217], [6.718, 4.893, 7.379], [4.509, 2.993, 8.092], [5.864, 2.966, 8.985], [7.6, 8.615, 7.477], [2.262, 0.164, 11.901], [4.483, 8.061, 11.471], [3.037, 3.395, 13.495], [5.556, 5.339, 5.042], [1.045, 4.351, 5.702], [3.813, 10.237, 9.799], [8.348, 3.036, 8.042], [1.243, 9.675, 5.316], [7.829, 4.572, 9.929], [1.736, 6.132, 10.399], [0.204, 8.68, 6.092], [5.91, 9.97, 15.664], [6.303, 6.469, 13.575], [4.353, 1.566, 11.74], [0.653, 7.097, 9.677], [4.457, 6.346, 7.161], [4.778, 5.863, 13.514], [10.111, 8.591, 13.821], [7.862, 9.688, 6.262], [9.864, 2.401, 6.005], [1.417, 4.594, 10.088], [4.021, 10.445, 8.202], [7.293, 3.114, 5.594], [2.915, 6.08, 5.068], [0.986, 3.12, 9.676], [3.371, 5.82, 8.224], [4.822, 3.277, 6.512], [7.117, 3.914, 8.622], [9.995, 2.902, 10.277], [1.555, 5.878, 5.958], [5.951, 7.901, 10.957], [3.652, 4.265, 8.641], [3.831, 10.454, 5.081], [1.917, 5.953, 7.539], [3.85, 1.557, 8.291], [6.113, 4.17, 6.04], [3.208, 0.953, 10.78], [6.446, 7.156, 9.528], [6.747, 9.318, 10.35], [3.416, 10.636, 16.276], [1.891, 1.73, 5.934], [5.171, 9.845, 7.22], [2.091, 2.008, 10.183], [8.015, 0.734, 6.75], [0.844, 2.901, 6.439], [0.712, 10.167, 11.655], [9.223, 9.119, 5.584], [2.683, 10.059, 7.366], [0.941, 3.118, 8.052], [0.058, 8.498, 9.237], [7.459, 8.381, 9.093], [2.395, 0.167, 5.879], [10.201, 6.964, 14.009], [10.105, 0.679, 12.148], [8.362, 2.306, 6.571], [0.63, 9.743, 10.099], [4.749, 7.971, 5.162], [0.517, 7.113, 5.701], [4.431, 6.442, 5.547], [8.98, 8.37, 9.592], [0.293, 8.938, 7.699], [9.323, 4.564, 12.232], [5.069, 9.499, 5.621], [0.268, 9.02, 17.805], [6.296, 2.08, 19.664], [6.83, 1.519, 15.912], [3.975, 9.302, 22.033], [5.092, 7.553, 22.322], [6.458, 0.55, 23.794], [1.854, 2.063, 15.552], [3.974, 5.807, 22.034], [5.09, 0.552, 22.319], [-0.007, 4.18, 15.102], [7.079, 1.639, 13.94], [7.756, 9.296, 23.423], [3.975, 2.304, 22.032], [10.513, 7.471, 20.25], [9.226, 5.799, 22.034], [6.502, 2.296, 21.836], [8.9, 0.546, 23.845], [5.28, 6.208, 18.063], [9.203, 5.26, 14.099], [2.507, 9.3, 23.427], [1.157, 5.601, 19.722], [3.651, 4.054, 23.846], [8.948, 6.102, 16.115], [5.672, 4.048, 20.145], [8.9, 4.044, 23.844], [5.09, 4.055, 22.32], [8.905, 7.548, 23.851], [7.752, 2.295, 23.42], [4.347, 7.906, 18.558], [5.652, 9.33, 18.203], [4.014, 8.068, 16.478], [2.505, 2.302, 23.422], [2.008, 4.028, 14.988], [1.209, 4.053, 23.796], [9.227, 9.296, 22.033], [0.92, 9.073, 19.662], [4.859, 2.088, 15.107], [10.344, 7.548, 22.325], [10.34, 4.047, 22.32], [1.256, 9.291, 21.842], [7.755, 5.797, 23.423], [0.342, 0.512, 20.101], [6.819, 9.444, 19.811], [3.656, 7.555, 23.853], [1.085, 2.482, 19.612], [7.635, 7.75, 19.078], [5.565, 2.0, 17.726], [7.707, 0.69, 19.463], [6.503, 9.294, 21.838], [6.463, 7.548, 23.796], [3.659, 2.053, 16.995], [2.355, 4.089, 19.544], [6.459, 4.051, 23.794], [2.504, 5.803, 23.426], [2.465, 7.811, 19.186], [1.252, 2.296, 21.838], [7.949, 4.777, 18.719], [9.218, 4.335, 17.304], [6.503, 5.798, 21.838], [0.297, 9.188, 15.165], [1.253, 5.796, 21.84], [10.414, 4.136, 20.255], [10.34, 2.722, 17.989], [3.651, 0.554, 23.844], [9.224, 2.295, 22.03], [2.387, 6.135, 15.154], [1.213, 7.547, 23.801], [1.209, 0.552, 23.795], [0.429, 5.579, 17.864], [6.605, 5.848, 19.637], [5.31, 7.601, 20.267], [10.341, 0.547, 22.32], [5.59, 3.233, 12.987], [0.682, 8.836, 12.597], [8.603, 9.08, 13.656], [5.245, 0.547, 20.252], [7.858, 0.348, 12.267], [6.318, 7.247, 14.986], [3.09, 7.472, 13.092], [0.113, 0.677, 16.771], [7.587, 8.531, 16.533], [1.782, 6.288, 11.96], [0.595, 7.174, 16.336], [2.318, 1.514, 18.343], [7.939, 3.159, 16.279], [4.538, 5.878, 15.952], [3.393, 4.01, 16.48], [8.318, 0.232, 16.425], [7.185, 5.105, 13.788], [3.113, 1.098, 13.949], [3.806, 9.364, 14.145], [7.622, 2.598, 11.527]]}, "run_times": ["melt and quench of 2 cells with the learned potential PET-MAD, 64 runs (164 atoms): 2,066 to 4,894 s each on 4 vCPUs (AMD EPYC, Intel Xeon).", "r²SCAN relaxation in VASP, 127 runs (164 atoms): 2,316 to 6,812 s each on 16 vCPUs (AMD EPYC, Intel Xeon).", "HSE06 single point in VASP, 4 runs (164 atoms): 1,960 to 2,099 s each on 16 vCPUs (AMD EPYC)."]}